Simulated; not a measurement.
{"formula": "Ca11(CN2)2N6", "space_group": "P4_2/mnm", "property": "electronic permittivity and Born charges", "method": {"name": "HSE06 perturbation theory, with the ions held, on the structure from r²SCAN", "program": "dft", "known_error": "In our tests of HSE06 on 19 crystals without moments, the electronic permittivity was typically 2% from the measured one, and at worst 35% too low."}, "notes": ["The indices and the reflectance, at normal incidence, hold well below the gap and above the vibrations, and the polarisability is by Clausius and Mossotti's relation. A single permittivity is a mean over directions, and the single index and the reflectance follow from the mean electronic permittivity. The principal indices are listed lowest first, and the birefringence is their spread.", "Tensors have x along a and y in the plane of a and b, and a Born tensor is that of the atom at its site's listed position, with a row for each direction of the field. An element's sites are numbered in the structure's order.", "The structure's stability wasn't tested in HSE06.", "The remaining notes are on the crystal's structure and ground state.", "The gap in r²SCAN is typically 20 to 30% too narrow, by our tests."], "caution": "Some of these results are doubtful; see the notes after them.", "structure": {"cell": {"a": 14.449, "c": 3.594}, "sites": [["Ca", "2a", 0, 0, 0], ["Ca", "4f", 0.1671, 0.1671, 0], ["Ca", "8i", 0.1188, 0.6072, 0], ["Ca", "8i", 0.2953, 0.4801, 0], ["C", "4g", 0.1838, 0.8162, 0], ["N", "4g", 0.1234, 0.8766, 0], ["N", "4g", 0.2438, 0.7562, 0], ["N", "4g", 0.4103, 0.5897, 0], ["N", "8i", 0.0283, 0.3109, 0]], "relaxed_in": "r²SCAN", "starting_structure": "a calculated one from the Materials Project"}, "values": {"electronic_permittivity": 4.65, "refractive_index": 2.16, "principal_refractive_indices": [2.08, 2.193, 2.193], "birefringence": 0.113, "reflectance_below_the_gap": 0.134, "electronic_polarisability_Å3_per_formula_unit": 49.1, "electronic_permittivity_tensor": [[4.81, 0, 0], [0, 4.81, 0], [0, 0, 4.33]], "born_charges_e": [{"site": "Ca1", "mean": 2.54, "tensor": [[2.64, 0.27, 0], [0.27, 2.64, 0], [0, 0, 2.34]]}, {"site": "Ca2", "mean": 2.28, "tensor": [[2.25, -0.07, 0], [-0.07, 2.25, 0], [0, 0, 2.36]]}, {"site": "Ca3", "mean": 1.89, "tensor": [[1.87, -0.36, 0], [0.01, 1.86, 0], [0, 0, 1.93]]}, {"site": "Ca4", "mean": 2.17, "tensor": [[2.35, -0.13, 0], [-0.14, 1.91, 0], [0, 0, 2.25]]}, {"site": "C", "mean": 1.22, "tensor": [[2.02, -2.28, 0], [-2.28, 2.02, 0], [0, 0, -0.37]]}, {"site": "N1", "mean": -2.1, "tensor": [[-2.57, 0.79, 0], [0.79, -2.57, 0], [0, 0, -1.16]]}, {"site": "N2", "mean": -1.96, "tensor": [[-2.43, 1.02, 0], [1.02, -2.43, 0], [0, 0, -1.01]]}, {"site": "N3", "mean": -3.28, "tensor": [[-3.33, -0.32, 0], [-0.32, -3.33, 0], [0, 0, -3.16]]}, {"site": "N4", "mean": -2.77, "tensor": [[-2.45, 0.13, 0], [-0.24, -2.78, 0], [0, 0, -3.09]]}]}, "ground_state": {"method": "r²SCAN", "program": "dft", "energy_above_hull_meV_per_atom": 3, "magnetic_order": "none"}, "notes_on_the_results": {"notes": ["Where the gap without exact exchange is narrow or closed, as it is here, HSE06's electronic permittivity can be far off."]}, "run_times": {"this_property": ["HSE06 single point (46 atoms, 12 k-points): 60 s on 16 vCPUs (AMD EPYC).", "HSE06 DFPT permittivity and Born charges with their ground state (46 atoms, 12 k-points, further k-points of its own for the field's response): 3.7 min on 32 vCPUs (AMD EPYC).", "Together these used 2.2 vCPU-hours."]}}